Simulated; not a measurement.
{"formula": "C11H15N3O3S", "space_group": "P-1", "property": "relaxed structure and formation energy", "method": {"name": "r²SCAN+rVV10", "program": "dft", "known_error": "On molecular and organic crystals with hydrogen in our tests, none with a Hubbard U, it put 14 formation energies 0.1 eV per atom below their measured enthalpies, and made volumes 5% too small, on average. Its competing phases and elements may have used any of our builds. Put on one zero, their energies agreed within 0.13 meV per atom in nine of ten, but about one magnetic run in fifty ended in another state."}, "notes": ["The hull is built from a list of measured and predicted phases of these elements, in the same method. Most of those were relaxed by a learned potential and then loosely by DFT, which in a few left the potential's cell as it was.", "The formation energy leaves out zero-point energy, which matters with so much hydrogen, and in our tests those of compounds rich in N–H bonds lay 0.06 to 0.19 eV per atom below their measured enthalpies.", "The cohesive energy is relative to free atoms, and not to free molecules.", "An organic compound can lie far above the hull and still keep, since its bonds change only over high barriers.", "The groups are judged by their atoms' distances, and leave out bonds to metals.", "A label such as C1 counts that element's sites, in the structure's order.", "The formation energy is relative to graphite, H₂ molecules, O₂ molecules, N₂ molecules and orthorhombic S₈.", "Our list of phases has no other structure of this formula, so none was compared.", "In a crystal of molecules, the gap in r²SCAN+rVV10 was typically 35 to 45% narrower than by G₀W₀ in our tests."], "values": {"formation_energy_eV_per_atom": -0.16, "energy_above_hull_meV_per_atom": 283, "cohesive_energy_eV_per_atom": 4.58, "band_gap_eV": 3.12, "gap_is_direct": false, "least_direct_gap_eV": 3.29, "density_g_per_cm3": 1.54, "volume_Å3_per_atom": 8.79, "magnetic_order": "none", "covalent_groups_of_non_metals_per_formula_unit": {"C11H15N3O3S": 1}, "dimensions_of_bonding": 0, "is_polar": false, "nearest_neighbours_Å": {"H–O": 1.0, "H–N": 1.03, "C–H": 1.08, "C–N": 1.29, "C–C": 1.38, "O–S": 1.43}, "neighbours": {"C1 and C8": "1 N at 1.29 Å and 2 C at 1.47 to 1.49 Å", "C2, C7 and C10": "3 H at 1.09 Å and 1 C at 1.49 to 1.50 Å", "C3, C5, C6 and C11": "1 H at 1.08 to 1.09 Å and 2 C at 1.38 to 1.40 Å (C–C–C 119 to 121°)", "C4": "3 C (2 at 1.40 and 1 at 1.50 Å)", "C9": "2 C at 1.39 Å (121° apart) and 1 S at 1.76 Å", "H1, H2, H3, H4, H5, H6, H7, H8, H9, H11, H12, H13 and H15": "1 C at 1.08 to 1.09 Å", "H10": "1 N at 1.03 Å, facing 1 O at 1.94 Å (N–H···O 162°)", "H14": "1 O at 1.00 Å, facing 1 N at 1.76 Å (O–H···N 156°)", "O1 and O3": "1 S at 1.43 to 1.44 Å", "O2": "1 H at 1.00 Å and 1 N at 1.39 Å", "N1": "1 C at 1.29 Å and 1 N at 1.36 Å (C–N–N 118°)", "N2": "1 H at 1.03 Å, 1 N at 1.36 Å and 1 S at 1.66 Å (N–N–S 116°)", "N3": "1 C at 1.29 Å and 1 O at 1.39 Å (C–N–O 115°)", "S": "2 O at 1.43 and 1.44 Å (120° apart), 1 N at 1.66 Å and 1 C at 1.76 Å"}, "lowest_mixture_of_other_formulas": [{"formula": "(NH4)2S", "space_group": "Fm-3m", "share_of_atoms": 0.333, "formation_energy_eV_per_atom": -0.377, "structure_is_from": "OQMD"}, {"formula": "C", "share_of_atoms": 0.318}, {"formula": "(NH4)2CO3·H2O", "space_group": "Pnma", "share_of_atoms": 0.258, "formation_energy_eV_per_atom": -0.855, "structure_is_from": "OQMD"}, {"formula": "H2O", "space_group": "R-3", "share_of_atoms": 0.091, "formation_energy_eV_per_atom": -1.067, "structure_is_from": "the Materials Project"}], "energy_above_that_mixture_meV_per_atom": 283}, "structure": {"cell": {"a": 5.479, "b": 10.457, "c": 10.515, "alpha": 82.62, "beta": 76.16, "gamma": 88.64}, "sites": [["C", "2i", -0.0031, 0.2037, 0.4228], ["C", "2i", 0.009, 0.2355, 0.5557], ["C", "2i", 0.015, 0.4827, 0.8394], ["C", "2i", 0.0756, 0.7426, 0.0772], ["C", "2i", 0.1495, 0.6134, 0.0886], ["C", "2i", 0.167, 0.2264, 0.8568], ["C", "2i", 0.1525, 0.0789, 0.2259], ["C", "2i", 0.1692, 0.1093, 0.3581], ["C", "2i", 0.2572, 0.4491, 0.7759], ["C", "2i", 0.2543, 0.8436, -0.0057], ["C", "2i", 0.3343, 0.3212, 0.7831], ["H", "2i", -0.0332, 0.0388, 0.2328], ["H", "2i", 0.0442, 0.4176, 0.1675], ["H", "2i", -0.0386, 0.3357, 0.5681], ["H", "2i", 0.1977, 0.221, 0.5705], ["H", "2i", 0.1205, 0.8267, 0.367], ["H", "2i", 0.1722, 0.1673, 0.1567], ["H", "2i", 0.1781, 0.94, 0.0038], ["H", "2i", 0.2267, 0.1266, 0.8613], ["H", "2i", 0.2955, 0.8282, 0.8905], ["H", "2i", 0.3087, 0.6169, 0.5131], ["H", "2i", 0.3376, 0.5882, 0.038], ["H", "2i", 0.2975, 0.0111, 0.1892], ["H", "2i", 0.4338, 0.8385, 0.0228], ["H", "2i", 0.4135, 0.057, 0.5734], ["H", "2i", 0.522, 0.2961, 0.7322], ["O", "2i", 0.3225, 0.4874, 0.3951], ["O", "2i", 0.4871, 0.9686, 0.3597], ["O", "2i", 0.4767, 0.3501, 0.216], ["N", "2i", 0.1599, 0.7485, 0.6444], ["N", "2i", 0.3344, 0.6638, 0.5889], ["N", "2i", 0.3259, 0.0573, 0.4228], ["S", "2i", 0.4723, 0.5713, 0.6911]], "relaxed_in": "r²SCAN+rVV10", "before_relaxation": {"source": "a measured one from the Crystallography Open Database", "space_group": "P-1", "cell": {"a": 5.574, "b": 10.435, "c": 11.4, "alpha": 83.59, "beta": 77.45, "gamma": 87.69}, "sites": [["C", "2i", 0.0063, 0.2106, 0.4194], ["C", "2i", 0.0129, 0.2427, 0.5426], ["C", "2i", 0.0143, 0.4842, 0.8408], ["C", "2i", 0.0788, 0.7375, 0.0834], ["C", "2i", 0.1436, 0.6078, 0.0908], ["C", "2i", 0.1482, 0.2258, 0.8507], ["C", "2i", 0.1683, 0.0804, 0.2389], ["C", "2i", 0.1765, 0.1119, 0.3619], ["C", "2i", 0.2414, 0.4453, 0.7763], ["C", "2i", 0.2524, 0.8351, 0.0052], ["C", "2i", 0.3088, 0.3158, 0.7805], ["H", "2i", 0.0156, 0.0396, 0.2414], ["H", "2i", 0.0309, 0.429, 0.1621], ["H", "2i", 0.0446, 0.3329, 0.5395], ["H", "2i", 0.1409, 0.193, 0.5716], ["H", "2i", 0.1424, 0.777, 0.4038], ["H", "2i", 0.1814, 0.1582, 0.1845], ["H", "2i", 0.189, 0.9205, 0.018], ["H", "2i", 0.1934, 0.1389, 0.8539], ["H", "2i", 0.2683, 0.822, 0.9218], ["H", "2i", 0.294, 0.6114, 0.5409], ["H", "2i", 0.297, 0.5821, 0.0487], ["H", "2i", 0.3025, 0.0229, 0.2113], ["H", "2i", 0.4105, 0.8248, 0.0259], ["H", "2i", 0.439, 0.056, 0.579], ["H", "2i", 0.4602, 0.2898, 0.7366], ["O", "2i", 0.3559, 0.5038, 0.3827], ["O", "2i", 0.4816, 0.9663, 0.3667], ["O", "2i", 0.4945, 0.3556, 0.2257], ["N", "2i", 0.139, 0.7384, 0.6468], ["N", "2i", 0.3101, 0.6488, 0.598], ["N", "2i", 0.3241, 0.0592, 0.4257], ["S", "2i", 0.4493, 0.5616, 0.6932]]}}, "measured": ["The calculation began from the structure of COD 2233804 (Bulhosa et al., Acta Crystallographica E, 2012, doi:10.1107/S1600536812003339)."], "notes_on_the_results": {"notes": ["DFT reaches this structure both by itself and after a learned potential has taken the relaxation's first steps. No distortion of lower symmetry was looked for, except any that an order of spins or orbitals brings, so the crystal may be unstable against one.", "Its volume ends 10% smaller and its cell's c ends 8% shorter than in the measured structure from which it began. The calculation leaves out thermal and zero-point expansion.", "The strongest bonds, judged by their lengths, form separate C₁₁H₁₅O₃N₃S groups, and the shortest contact between those is H–N at 1.76 Å. Between atoms other than H it is O–N at 2.70 Å.", "No moments survive from a start with parallel spins.", "The band gap is indirect, from the zone-boundary point k = (0, 0.5, 0.5) to the zone-boundary point k = (0.5, −0.5, 0). The least direct gap lies at a point near k = (0.24, 0.41, 0). Here k is in the reciprocal axes of the conventional cell."]}, "run_times": {"relaxation_and_ground_state": ["The learned potential PET-MAD, first guess at the structure, which DFT may not use (66 atoms): 52 s on 4 vCPUs (AMD EPYC).", "r²SCAN+rVV10 single point, 2 runs (66 atoms, 16 k-points, spin-polarised): 10 to 22 s each on 16 vCPUs.", "r²SCAN+rVV10 relaxation, 5 runs (66 atoms): from 11 s (20 k-points, 2 steps) to 39 s (72 k-points, 2 steps) on 16 vCPUs, summing to 2.1 min.", "r²SCAN+rVV10 single point with band energies, 3 runs (66 atoms, 20 k-points): from 18 s (bands at 67 k-points) to 22 s (bands at 76 k-points) on 16 vCPUs, summing to 61 s.", "Together these used 62 vCPU-minutes."]}}